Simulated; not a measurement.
{"formula": "Rb2Pu2ZrSe6", "space_group": "C2/m", "property": "relaxed structure and formation energy", "method": {"name": "r²SCAN+rVV10", "program": "dft", "known_error": "On compounds of Pa to Cm in our tests, with or without rVV10, it missed over 50 measured formation enthalpies by 0.07 to 0.08 eV per atom and 147 volumes by 2.2% on average."}, "notes": ["A learned potential took the relaxation's first steps, and DFT finished it. No distortion of lower symmetry was looked for, except any that an order of spins or orbitals brings, so the crystal may be unstable against one.", "The values with spin–orbit coupling rest on a further run, with no atom moved and the spins started along c. All the others leave it out. With Pa to Cm we haven't tested the coupling's effect on the formation energy against measurement, and it can differ much between functionals and between programs.", "The hull is built from a list of measured and predicted phases of these elements, in the same method. Most of those were relaxed by a learned potential and then loosely by DFT, which in a few left the potential's cell as it was.", "In our tests the cohesive energies of 22 transition metals missed by 0.4 eV per atom on average, and a compound carries its elements' errors in proportion.", "In our tests the cohesive energies of Th to Cm missed by up to 1 eV per atom.", "The density takes Pu's mass number as 244.", "A label such as Se1 counts that element's sites, in the structure's order.", "The formation energy is relative to bcc Rb, distorted δ-Pu (not its usual form, antiferromagnetic in r²SCAN+rVV10, unlike the real metal), ω-Zr (lower in r²SCAN+rVV10 than its usual form) and trigonal Se.", "Our list of phases has no other structure of this formula, so none was compared.", "A partly filled 5f shell has several states in r²SCAN, and a calculation can end in one that is up to 0.1 eV per atom above the lowest, with another gap and another ranking of the magnetic orders.", "The moments on plutonium are the spins alone, without the orbital moment, which opposes the spin and is usually as large or larger. The real moments on plutonium, and their order, may be quite different, or they may vanish. With five 5f electrons plutonium's real moment is about 1 μB at most, and with six it is zero, so a larger spin here doesn't mean a larger real moment.", "Plutonium has no stable isotope, so this crystal is radioactive.", "r²SCAN+rVV10 can choose the wrong magnetic order, or give one to a crystal that really has none."], "caution": "Some of these results are doubtful; see the notes after them.", "structure": {"cell": {"a": 7.24, "b": 12.308, "c": 8.371, "beta": 107.17}, "sites": [["Rb", "4g", 0, 0.1716, 0], ["Pu", "4h", 0, 0.3332, 0.5], ["Zr", "2c", 0, 0, 0.5], ["Se", "4i", 0.2451, 0, 0.3078], ["Se", "8j", 0.2244, 0.1561, 0.694]], "relaxed_in": "r²SCAN+rVV10", "before_relaxation": {"source": "a calculated one from the Alexandria database", "space_group": "C2/m", "cell": {"a": 7.175, "b": 12.336, "c": 8.529, "beta": 106.57}, "sites": [["Rb", "4g", 0, 0.1694, 0], ["Pu", "4h", 0, 0.3333, 0.5], ["Zr", "2c", 0, 0, 0.5], ["Se", "4i", 0.2521, 0, 0.3105], ["Se", "8j", 0.2242, 0.1584, 0.6903]]}}, "values": {"formation_energy_eV_per_atom": -1.748, "energy_above_hull_meV_per_atom": 5, "cohesive_energy_eV_per_atom": 4.59, "band_gap_eV": 0.48, "gap_is_direct": false, "least_direct_gap_eV": 0.55, "density_g_per_cm3": 5.7, "volume_Å3_per_atom": 32.4, "magnetic_order": "ferromagnetic", "kind_of_order_is_decided_in_this_method": false, "net_moment_μB_per_formula_unit": 10.0, "formation_energy_with_spin_orbit_eV_per_atom": -1.733, "band_gap_with_spin_orbit_eV": 0.45, "dimensions_of_bonding": 3, "is_polar": false, "nearest_neighbours_Å": {"Zr–Se": 2.72, "Pu–Se": 2.91, "Rb–Se": 3.4}, "neighbours": {"Rb": "6 Se (2 at 3.40, 2 at 3.42 and 2 at 3.47 Å)", "Pu": "6 Se (4 at 2.91 and 2 at 2.92 Å) [PuSe₆ octahedron, angles 81 to 95°]", "Zr": "6 Se at 2.72 Å [ZrSe₆ octahedron]", "Se1": "1 Zr at 2.72 Å, 2 Pu at 2.91 Å and 2 Rb at 3.40 Å", "Se2": "1 Zr at 2.72 Å, 2 Pu at 2.91 and 2.92 Å and 2 Rb at 3.42 and 3.47 Å"}, "lowest_mixture_of_other_formulas": [{"formula": "RbPuSe2", "space_group": "R-3m", "share_of_atoms": 0.727, "formation_energy_eV_per_atom": -1.82, "structure_is_by_analogy": true}, {"formula": "ZrSe2", "space_group": "P-3m1", "share_of_atoms": 0.273, "formation_energy_eV_per_atom": -1.57, "structure_is_from": "the Materials Project"}], "energy_above_that_mixture_meV_per_atom": 5}, "notes_on_the_results": {"notes": ["Through its 6 Se, Pu shares edges with 3 Pu and 3 Zr. Through its 6 Se, Zr shares edges with 6 Pu. That count leaves out Rb.", "The magnetic order is undecided, since the lowest states are too close to rank with confidence.", "The band gap is indirect, from Γ to the zone-boundary point k = (0, 1, 0). Both edges of the gap belong to the majority spin. The least direct gap within one spin lies at Γ. r²SCAN puts the filled 5f levels of plutonium too high and the empty ones too low, so the real gap may be much wider than r²SCAN's. Here k is in the reciprocal axes of the conventional cell.", "Spin–orbit coupling changes the gap by at most a third, and on average narrows the direct gaps by under a third of the least one, so the bands are taken not to be inverted by it."]}, "run_times": {"relaxation_and_ground_state": ["The learned potential PET-OMat, first guess at the structure, which DFT may not use (11 atoms): 12 s on 4 vCPUs (Intel Xeon).", "r²SCAN+rVV10 single point, 6 runs (11 atoms, spin-polarised): from 75 s (32 k-points, light settings) to 2.5 min (24 k-points) on 4 vCPUs (Intel Xeon), summing to 10 min.", "r²SCAN+rVV10 single point, 14 runs (spin-polarised): from 16 s (11 atoms, 48 k-points, light settings) to 3.2 min (22 atoms, 72 k-points) on 16 vCPUs (Intel Xeon), summing to 14 min.", "r²SCAN+rVV10 single point (22 atoms, 72 k-points, spin-polarised): 11 min on 32 vCPUs (Intel Xeon).", "r²SCAN+rVV10 relaxation, 2 runs (spin-polarised): 2.7 min (11 atoms, 48 k-points, 6 steps) and 10 min (22 atoms, 32 k-points, 4 steps) on 16 vCPUs (Intel Xeon).", "r²SCAN+rVV10 single point with band energies, 3 runs (11 atoms, spin-polarised): from 36 s (32 k-points, bands at 14 k-points) to 1.7 min (144 k-points, bands at 135 k-points) on 16 vCPUs (Intel Xeon), summing to 3.2 min.", "r²SCAN+rVV10+SOC single point with band energies, 2 runs (11 atoms, 32 k-points): 3.1 min (bands at 14 k-points) and 7.5 min (with a search for the band edges over many further k-points) on 16 vCPUs (Intel Xeon).", "Together these used 17 vCPU-hours."]}}